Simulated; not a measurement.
{"formula": "Mn12O5F19", "space_group": "P1", "property": "magnetic ground state among collinear orders", "method": {"name": "r²SCAN+U (U = 1.7 eV on Mn)", "program": "dft", "known_error": "On oxides and halides with a U in our tests, it told rightly whether a magnet has a net moment or is an antiferromagnet in 158 of 184, missed measured ordered moments by 0.3 μB on average, and gave an order to 10 of 11 that really have none. Its competing phases and elements may have used any of our builds. Put on one zero, their energies agreed within 0.13 meV per atom in nine of ten, but about one magnetic run in fifty ended in another state."}, "notes": ["The moments are spins alone, and a site's is that within a sphere whose radius is about 0.4 of its atom's shortest bond.", "A label such as Mn1 counts that element's sites, in the structure's order.", "The polarisation is averaged over about 0.1 eV."], "caution": "Some of these results are doubtful; see the notes after them.", "structure": {"cell": {"a": 4.855, "b": 5.759, "c": 15.579, "alpha": 93.06, "beta": 89.6, "gamma": 93.36}, "sites": [["Mn", "1a", 0, 0, 0], ["Mn", "1a", -0.0108, 1.0069, 0.3364], ["Mn", "1a", 0.0137, 0.3278, 0.1634], ["Mn", "1a", 0.4792, 0.4653, 0.9963], ["Mn", "1a", 0.4673, 0.8138, 0.1606], ["Mn", "1a", 0.476, 0.5225, 0.3232], ["Mn", "1a", 0.5165, 0.4706, 0.659], ["Mn", "1a", 0.5189, 0.8032, 0.4989], ["Mn", "1a", 0.5139, 0.811, 0.826], ["Mn", "1a", 0.9212, 0.4056, 0.4946], ["Mn", "1a", 0.9872, 0.9539, 0.6586], ["Mn", "1a", 0.9886, 0.2771, 0.8217], ["O", "1a", 0.2062, 0.2666, 0.0595], ["O", "1a", 0.2697, 0.5405, 0.221], ["O", "1a", 0.6958, 0.5958, 0.4232], ["O", "1a", 0.7515, 0.7309, 0.5922], ["O", "1a", 0.7877, 0.0067, 0.7617], ["F", "1a", 0.2593, -0.0147, 0.5635], ["F", "1a", 0.2386, 0.2217, 0.7126], ["F", "1a", 0.2333, 0.0355, 0.8859], ["F", "1a", 0.2146, 0.3154, 0.3828], ["F", "1a", 0.2125, 0.0432, 0.224], ["F", "1a", 0.2862, 0.4991, 0.5481], ["F", "1a", 0.2606, 0.5235, 0.8789], ["F", "1a", 0.2599, 0.7632, 0.0445], ["F", "1a", 0.2661, 0.7294, 0.7175], ["F", "1a", 0.2621, 0.8066, 0.3997], ["F", "1a", 0.7016, 0.7851, 0.2728], ["F", "1a", 0.7286, 0.7531, 0.9429], ["F", "1a", 0.7293, 0.5139, 0.7766], ["F", "1a", 0.7309, 0.5543, 0.1041], ["F", "1a", 0.7427, 0.0874, 0.441], ["F", "1a", 0.757, 0.2394, 0.9356], ["F", "1a", 0.7926, 0.2409, 0.605], ["F", "1a", 0.7557, 0.0601, 0.1131], ["F", "1a", 0.7739, 0.2977, 0.2679]], "relaxed_in": "r²SCAN+U (U = 1.7 eV on Mn)", "starting_structure": "a calculated one from the Materials Project"}, "values": {"magnetic_order": "ferromagnetic", "kind_of_order_is_decided_in_this_method": false, "net_moment_μB_per_formula_unit": 55.0, "magnetisation_T": 1.48, "site_moments_μB": {"Mn1": 3.94, "Mn2": 4.2, "Mn3": 3.52, "Mn4": 4.03, "Mn5": 4.14, "Mn6": 3.51, "Mn7": 4.19, "Mn8": 3.44, "Mn9": 4.03, "Mn10": 4.05, "Mn11": 3.53, "Mn12": 3.94, "O1": -0.09, "O2": -0.06, "O3": -0.06, "O4": -0.03, "O5": -0.12, "F2": 0.05, "F3": 0.07, "F4": 0.05, "F5": 0.09, "F6": 0.09, "F7": 0.05, "F8": 0.07, "F9": 0.09, "F10": 0.05, "F11": 0.06, "F12": 0.05, "F13": 0.07, "F14": 0.08, "F15": 0.09, "F16": 0.07, "F17": 0.09, "F18": 0.05, "F19": 0.05}, "spin_polarisation_at_fermi_level_percent": 100, "whole_band_gap_of_the_insulating_spin_eV": 5.24, "list_of_orders": [{"order": "parallel spins", "energy_meV_per_magnetic_atom": 0}, {"order": "spins opposed in none of the Mn10–Mn8 pairs at 3.09 Å, none of the Mn6–Mn8 pairs at 3.11 Å, all of the Mn10–Mn2 pairs at 3.31 Å, none of the Mn3–Mn6 pairs at 3.46 Å, none of the Mn10–Mn6 pairs at 3.56 Å and none of the Mn11–Mn8 pairs at 3.68 Å", "energy_meV_per_magnetic_atom": 0.2}, {"order": "spins opposed in all of the Mn10–Mn8 pairs at 3.09 Å, all of the Mn6–Mn8 pairs at 3.11 Å, none of the Mn10–Mn2 pairs at 3.31 Å, none of the Mn3–Mn6 pairs at 3.46 Å, none of the Mn10–Mn6 pairs at 3.56 Å and none of the Mn11–Mn8 pairs at 3.68 Å", "energy_meV_per_magnetic_atom": 3.2}, {"order": "spins opposed in all of the Mn10–Mn8 pairs at 3.09 Å, all of the Mn6–Mn8 pairs at 3.11 Å, none of the Mn10–Mn2 pairs at 3.31 Å, all of the Mn3–Mn6 pairs at 3.46 Å, none of the Mn10–Mn6 pairs at 3.56 Å and all of the Mn11–Mn8 pairs at 3.68 Å", "energy_meV_per_magnetic_atom": 12.5}]}, "ground_state": {"method": "r²SCAN+U", "program": "dft", "energy_above_hull_meV_per_atom": 56}, "notes_on_the_results": {"notes": ["By their coarse meshes of k-points, the list's energies can be several meV off.", "The magnetic order is undecided, since the lowest states are too close to rank with confidence. One of them has a net moment of 45.0 μB per formula unit, and the values are for another. The pairs that F bridges at over 140° are Mn–F–Mn at 3.68 to 3.89 Å (140 to 145°).", "This is the lowest state found from 53 collinear starts. The list's distances and energies, per Mn, are from rougher runs with fewer k-points, on the structure relaxed from parallel spins. The list leaves out further states, from +7.8 up.", "The electrons with a U may settle in several states, and this is the lowest that a search found in this cell.", "The ground state's Fermi level lies about 1.4 eV below a gap of about 1.5 eV, with 5 holes between them for every 36 atoms. It is a half-metal, with its gap in the minority spin.", "The crystal comes out as a metal with its U, which suits insulators: a U favours moments, and an order of charges or orbitals that would open a gap can be missed."]}}